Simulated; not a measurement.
{"formula": "In2SeS2", "space_group": "P-3m1", "property": "Seebeck coefficient against doping and temperature", "of": {"carriers": "holes"}, "method": {"name": "Boltzmann equation at a constant relaxation time, on r²SCAN's bands with spin–orbit coupling and without rVV10", "program": "The DFT code and BoltzTraP2 26.3.1", "known_error": "In our tests on 18 doped crystals with gaps under 1 eV in r²SCAN, it missed 76 measured coefficients by 24 μV/K in the median, and nine in ten by under 100."}, "notes": ["BoltzTraP2 interpolated the bands from 447 k-points that symmetry leaves distinct, and misses further points near the edges by about 1 meV.", "Each mass is that of one parabolic band with as many holes and the same conductivity or Seebeck coefficient. Those are of the holes alone, and count the undoped crystal's own among them.", "The values without an axis are for grains of all orientations side by side.", "While one sign of carrier conducts, the coefficient depends on how the relaxation time changes with energy, and not on its length. The second set of values has scattering in proportion to the density of states, which in doped crystals missed measurements by more, nearly always falling short, and sometimes had the wrong sign.", "Doping only moves the Fermi level in the static crystal's bands, which is crude at 10²¹ per cm³. Phonon drag and polarons are left out, and whether the crystal can be so doped or so heated isn't calculated."], "caution": "Some of these results are doubtful; see the notes after them.", "values": {"net_doping_per_cm3": [1e+18, 1e+19, 1e+20, 1e+21], "seebeck_coefficient_microvolt_per_K": {"300 K": [683, 485, 288, 108], "600 K": [421, 563, 371, 183], "900 K": [-207, 161, 411, 229]}, "seebeck_coefficient_with_scattering_by_density_of_states_microvolt_per_K": {"300 K": [647, 449, 254, 72], "600 K": [-486, 437, 330, 145], "900 K": [-387, -396, 234, 194]}, "seebeck_coefficient_by_axis_microvolt_per_K": {"a": {"300 K": [692, 494, 298, 131], "600 K": [204, 589, 402, 216], "900 K": [-305, 3, 436, 260]}, "c": {"300 K": [679, 481, 283, 96], "600 K": [606, 548, 352, 161], "900 K": [30, 368, 392, 202]}}, "conductivity_over_relaxation_time_1e18_per_ohm_m_s": {"300 K": [0.029, 0.29, 2.9, 25], "600 K": [0.033, 0.24, 2.4, 22], "900 K": [0.48, 0.41, 2.1, 20]}, "conductivity_over_relaxation_time_by_axis_1e18_per_ohm_m_s": {"a": {"300 K": [0.013, 0.13, 1.3, 12], "600 K": [0.023, 0.13, 1.3, 13], "900 K": [0.51, 0.35, 1.4, 14]}, "c": {"300 K": [0.06, 0.6, 5.9, 50], "600 K": [0.054, 0.46, 4.5, 40], "900 K": [0.42, 0.53, 3.6, 33]}}, "undoped_seebeck_coefficient_microvolt_per_K": {"600 K": -337, "900 K": -239}, "undoped_seebeck_coefficient_with_scattering_by_density_of_states_microvolt_per_K": {"600 K": -561, "900 K": -381}, "undoped_seebeck_coefficient_by_axis_microvolt_per_K": {"a": {"600 K": -475, "900 K": -324}, "c": {"600 K": -18, "900 K": -20}}, "undoped_conductivity_over_relaxation_time_1e18_per_ohm_m_s": {"600 K": 0.035, "900 K": 0.51}, "undoped_conductivity_over_relaxation_time_by_axis_1e18_per_ohm_m_s": {"a": {"600 K": 0.037, "900 K": 0.55}, "c": {"600 K": 0.032, "900 K": 0.43}}, "undoped_carriers_of_each_sign_per_cm3": {"600 K": 2.8e+17, "900 K": 4.4e+18}, "fermi_level_below_the_valence_band_top_eV": {"300 K": [-0.15, -0.09, -0.03, 0.06], "600 K": [-0.34, -0.23, -0.11, 0.03], "900 K": [-0.44, -0.38, -0.21, -0.01]}, "conductivity_mass_in_electron_masses": {"300 K": [0.97, 0.97, 0.98, 1.1], "600 K": [1.2, 1.2, 1.2, 1.3], "900 K": [1.3, 1.3, 1.3, 1.4]}, "seebeck_mass_in_electron_masses": {"300 K": [4.4, 4.3, 4.3, 3.9], "600 K": [4.1, 4.1, 4.1, 4.1], "900 K": [4.1, 4.1, 4.1, 4.1]}, "highest_power_factor_over_relaxation_time_1e10_W_per_m_K2_s": {"300 K": 33, "600 K": 74, "900 K": 110}, "doping_at_that_power_factor_per_cm3": {"300 K": 4e+20, "600 K": 1e+21, "900 K": 1e+21}, "seebeck_coefficient_at_that_power_factor_microvolt_per_K": {"300 K": 168, "600 K": 183, "900 K": 229}, "gap_of_these_bands_eV": 0.66}, "structure": {"cell": {"a": 3.854, "c": 9.186}, "sites": [["In", "2d", "1/3", "2/3", 0.2049], ["Se", "1a", 0, 0, 0], ["S", "2d", "1/3", "2/3", 0.6649]], "relaxed_in": "r²SCAN+rVV10", "starting_structure": "a calculated one from the Alexandria database"}, "ground_state": {"method": "r²SCAN+rVV10", "program": "dft", "energy_above_hull_meV_per_atom": 35, "magnetic_order": "none"}, "notes_on_the_results": {"notes": ["The undoped crystal's own electrons and holes change the coefficient by 10 μV/K or more up to 10¹⁸ per cm³ at 600 K and up to 10²⁰ at 900 K, and the second set's often at heavier doping and lower temperature too. Those values, of which some even have their sign reversed, hang on the gap, and on giving electrons and holes the same relaxation time. r²SCAN usually makes a gap too narrow. HSE06 gives these bands a gap of 1.02 eV.", "The bands have a gap of 0.66 eV, against a gap of 0.67 eV without spin–orbit coupling.", "Within 0.3 eV of their top, the valence bands have maxima at a point near k = (0.11, 0.11, 0) (6 valleys). Here k is in the reciprocal axes of the conventional cell. Valleys with a barrier of under 15 meV between them count as one.", "The undoped values hang on the gap, and the coefficient above all on the assumption that electrons and holes have the same relaxation time. At 300 K the gap is too wide for the sums to give them.", "The highest power factor is sought among the dopings of 10¹⁷ to 10²¹ per cm³ that give the coefficient the carriers' own sign, and leave the Fermi level within 0.5 eV of the gap. At 600 and 900 K it is still rising at one of those limits.", "The remaining notes are on the crystal's structure and ground state.", "The crystal's relaxation moved far from the starting structure.", "The crystal's relaxation began in space group C2/m with 10 atoms in the primitive cell, and ended within 0.03 Å of the higher symmetry of space group P-3m1.", "At its size, the gap in r²SCAN+rVV10 is typically 20 to 40% too narrow, by our tests, and can be under half the real one."]}, "run_times": {"this_property": ["r²SCAN single point, 2 runs (5 atoms): 6 s (72 k-points) and 8 s (400 k-points) on 4 vCPUs (AMD EPYC).", "r²SCAN single point with band energies, 4 runs (5 atoms, 243 k-points): from 6 s (bands at 26 k-points) to 8 s (bands at 140 k-points) on 4 vCPUs (AMD EPYC), summing to 27 s.", "r²SCAN+SOC single point with band energies, 3 runs (5 atoms, 243 k-points): from 4 s (bands at 50 k-points) to 24 s (bands at 223 k-points) on 16 vCPUs, summing to 46 s.", "BoltzTraP2, band interpolation and Boltzmann transport (5 atoms, 8 bands, 447 irreducible k-points): 9 s on 4 vCPUs (AMD EPYC).", "BoltzTraP2, band interpolation and search for valleys (5 atoms, 8 bands, 447 irreducible k-points): 6 s on 4 vCPUs (AMD EPYC).", "Together these used 16 vCPU-minutes."]}}